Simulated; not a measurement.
{"formula": "CaBi2O4", "space_group": "C2/m", "property": "point defect", "of": {"defect": "O vacancy", "site": ["O", "4i", 0.368, 0, 0.0434]}, "method": {"name": "DD-RSH-CAM supercell at one k-point, with the atoms held where r²SCAN left them after a search in PBEsol, and corrected for its size", "program": "VASP 6.6.1, with our DFT code for the band gap and the permittivities, and pydefect 0.10.1 for the correction", "known_error": "Seven anion vacancies' levels were 0.2 eV from measured ones on average."}, "notes": ["VASP then ran DD-RSH-CAM on four of the defect's structures and on the perfect cell, with the atoms held. Those are the states that were stable in r²SCAN or might become so, and the hybrid hasn't tested any other charge. The valence-band top is the perfect cell's highest level, moved by r²SCAN's step from its k-point to the true top, and the gap of 3.8 eV is DD-RSH-CAM's by our DFT code. These values leave out spin–orbit coupling, which narrows the ground state's gap by 0.07 eV. DD-RSH-CAM's share of exact exchange falls from 100% at short range to 22% at long range, which is the inverse of the crystal's electronic permittivity, and is half way between at 0.4 Å.", "In our tests on nine oxides of Zn, Cd or main-group metals, DD-RSH-CAM's gap was always wider than the measured one, by 0.7 eV on average. So this gap may be too wide, and levels may lie nearer one edge or both than is given."], "caution": "Some of these results are doubtful; see the notes after them.", "values": {"host_band_gap_eV": 3.8, "stable_charges": [2, 0], "further_charges_may_be_stable": true, "transition_levels": [{"charges": "+2/0", "above_valence_band_eV": 3.04, "below_conduction_band_eV": 0.76}]}, "structure": {"cell": {"a": 11.241, "b": 3.519, "c": 6.653, "beta": 112.82}, "sites": [["Ca", "2a", 0, 0, 0], ["Bi", "4i", 0.2131, 0, 0.7294], ["O", "4i", 0.1831, 0, 0.3236], ["O", "4i", 0.368, 0, 0.0434]], "relaxed_in": "r²SCAN", "starting_structure": "a calculated one from the Alexandria database"}, "ground_state": {"method": "r²SCAN", "program": "our DFT code", "energy_above_hull_meV_per_atom": 27, "magnetic_order": "none"}, "notes_on_the_results": {"notes": ["Charges from +2 to 0 were calculated, in a supercell of 56 atoms whose images lie 9.7 Å apart. There, at one mean-value k-point, away from Γ, VASP relaxed seven defect structures with PBEsol, and then, with r²SCAN, the best at each charge that the defect held. A relaxation stops, often at its first step in the second functional, once it is predicted to gain under 4 meV more in the first or 8 meV in the second, and that gain is counted. One that runs out of steps may have up to 50 meV left. The size correction (after Kumagai and Oba) uses a static permittivity of 7 to 43 by axis. Of two sites it is on the one that is lowest at a charge of +2, by 0.04 eV in PBEsol. Its other charges were started only there, and on another site its levels may differ.", "As the Fermi level rises through the gap, the defect's charge goes from +2 to 0. (+2/0) lies 3.04 eV above the valence-band top and 0.76 eV below the conduction-band bottom. It takes more than one electron at once (negative U), and there the charge +1 lies 0.25 eV higher. No negative state was found to be stable in the gap.", "Counting from the valence-band top, the study from r²SCAN's energies, in HSE06's gap of 2.9 eV, has (+2/+1) at 2.35 eV; (+1/0) at 2.45 eV. That puts (+2/+1) 0.56 eV and (+1/0) 0.47 eV below HSE06's conduction-band bottom. That study's energy at a charge of +1 isn't plain r²SCAN's, whose self-interaction tends to spread a carrier. The trapped electron's energy is taken from its orbital, as calculated in the same structure without that carrier. Not all of that study's levels are settled.", "At a charge of +2, its nearest Bi (at first 2.14 Å away) moves about 0.55 Å outwards, and its 2 nearest Ca (at first 2.39 Å away) move about 0.15 Å outwards. At a charge of 0, its nearest Bi (at first 2.14 Å away) moves about 0.2 Å inwards, and its 2 nearest Ca (at first 2.39 Å away) move about 0.15 Å outwards.", "With self-interaction taken out, the study in r²SCAN traps an electron 0.56 eV from the conduction-band bottom, at a charge of +1. Methods can differ by half an eV or more on such a carrier, even on one structure.", "No run was made at a negative charge, since the search stops where PBEsol shows no level of the defect's own for more electrons, so such a state isn't ruled out.", "The remaining notes are on the crystal's structure and ground state.", "The crystal lies 27 meV per atom above another structure of this formula, one from the Materials Project in space group C2/c.", "Without spin–orbit coupling, a wide gap in r²SCAN of an oxide of Bi is typically within about 10% of the measured edge of absorption."]}, "run_times": {"this_property": ["Our DFT code, r²SCAN DFPT permittivity and Born charges with their ground state (7 atoms, 120 k-points, further k-points of its own for the field's response): 14 s on 16 vCPUs (AMD EPYC).", "Our DFT code, RPA@r²SCAN dielectric matrix at one q-point with its ground state (7 atoms, 6 k-points, 1,089 empty bands, 150 eV screening cutoff): 12 s on 16 vCPUs (AMD EPYC).", "Our DFT code, DD-RSH-CAM single point (7 atoms, 80 k-points): 31 s on 16 vCPUs (AMD EPYC).", "Our DFT code, DD-RSH-CAM's screened stand-in single point with band energies (7 atoms, 80 k-points, bands at 2 k-points): 39 s on 16 vCPUs (AMD EPYC).", "Our DFT code, r²SCAN single point (7 atoms, 80 k-points): 6 s on 4 vCPUs (AMD EPYC).", "Our DFT code, HSE06 single point with band energies (7 atoms, 80 k-points, bands at 2 k-points): 36 s on 16 vCPUs (AMD EPYC).", "Our DFT code, r²SCAN single point with band energies (7 atoms, 225 k-points, bands at 4 k-points): 9 s on 4 vCPUs (AMD EPYC).", "Our DFT code, r²SCAN DFPT Γ-point phonons, permittivity and Born charges with their ground state (7 atoms, 120 k-points, further k-points of its own for the field's response): 20 s on 16 vCPUs (AMD EPYC).", "pydefect, finite-size charge corrections, 15 runs: 2 to 7 s each on 4 vCPUs (AMD EPYC), summing to 50 s.", "Its runs, timed or not, include those on the perfect crystal, and the semilocal search for the defect's structures."]}}